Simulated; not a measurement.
{"formula": "KCrH4", "space_group": "P-1", "property": "refractive index and optical absorption", "method": {"name": "r²SCAN by independent particles, moved to HSE06's gap, without excitons, local fields, phonons or spin–orbit coupling", "program": "dft", "known_error": "We have no test on magnets, and in our tests on 54 other crystals with direct gaps over 1.2 eV, it missed the refractive index measured below the gap by 3% on average."}, "notes": ["In a magnet one shift for all transitions is crude, and those within an ion's own shell, which colour many such crystals, are missing.", "HSE06 can open a false gap in a magnetic chalcogenide, pnictide or intermetallic compound of V, Cr, Fe, Co or Ni that is really a metal, or make a real gap far too wide: in one of our tests three times the measured one.", "The onsets share the error of HSE06's gap. In our tests on 44 magnetic insulators of 3d metals, HSE06 missed the measured gap, mostly an edge of absorption, by 0.7 eV on average, and was usually too wide.", "The remaining notes are on the crystal's structure and ground state.", "r²SCAN can choose the wrong magnetic order, or give one to a crystal that really has none."], "caution": "The crystal's structure or ground state is in some doubt; see the notes after the results.", "values": {"refractive_index_at_long_wavelengths": 1.8, "electronic_permittivity": 3.25, "refractive_index_at_589_nm": 1.86, "refractive_index_at_589_nm_by_polarisation": {"at 27° from b": 1.73, "at 52° from c": 1.83, "at 7° from a": 2.0}, "birefringence_at_long_wavelengths": 0.229, "birefringence_at_589_nm": 0.276, "abbe_number": 20, "onset_of_direct_absorption_at_1_per_μm_eV": 4.33, "onset_above_band_gap_eV": 0.08, "onset_of_direct_absorption_at_10_per_μm_eV": 4.39, "direct_absorption_at_589_nm_per_μm": 0, "efficiency_of_an_ideal_solar_cell_0.5_μm_thick_by_direct_absorption_percent": 0.0}, "structure": {"cell": {"a": 4.642, "b": 6.044, "c": 6.322, "alpha": 111.59, "beta": 100.15, "gamma": 101.32}, "sites": [["K", "2i", 0.1572, 0.1776, 0.3621], ["Cr", "2i", 0.2961, 0.5865, 0.0931], ["H", "2i", 0.0047, 0.2979, 0.9789], ["H", "2i", 0.245, 0.6408, 0.3612], ["H", "2i", 0.4155, 0.5369, 0.8294], ["H", "2i", 0.4694, 0.1253, 0.7762]], "relaxed_in": "r²SCAN", "starting_structure": "a calculated one from the Alexandria database"}, "ground_state": {"method": "r²SCAN", "program": "dft", "energy_above_hull_meV_per_atom": 9, "magnetic_order": "antiferromagnetic"}, "notes_on_the_results": {"notes": ["Every transition is moved up by 1.35 eV, which makes the least direct gap 4.33 eV, as in HSE06. The band gap in HSE06 is 4.24 eV, and without phonons nothing is absorbed between the two.", "The transition across r²SCAN's least direct gap is weak: its Kane energy 2|p|²/m is 0.23 eV, as a mean over polarisations. No transition at that point up to 3.0 eV higher has a mean Kane energy of 1 eV. But absorption is strong just above that gap, so the transition across the least direct gap doesn't describe the edge.", "Some polarisation reaches 1 per μm at 4.33 eV, and at 4.47 eV all of them do, a spread of 0.15 eV. The first polarisation lies at 17° from a and the last at 36° from c, 85° apart.", "Up to 11 eV, the mean ε₂, smoothed by 0.1 eV, has 5 peaks, of which the lowest in energy and the most prominent are 3.3 at 4.9 eV, 3.9 at 5.6 eV, 3.8 at 8.1 eV and 2.5 at 10.0 eV.", "The remaining notes are on the crystal's structure and ground state.", "The crystal's relaxation began in space group C2/m with 12 atoms in the primitive cell, and didn't keep that symmetry.", "Against the structure on which the magnetic orders were first compared, the lowest one's relaxation strains the crystal by up to 11.6% and shifts atoms by up to 0.48 Å.", "Without a U, the gap in r²SCAN of a compound with moments on an open d shell can be several times too narrow."]}, "run_times": {"this_property": ["HSE06 single point with band energies (24 atoms, 30 k-points, bands at 10 k-points, spin-polarised): 43 s on 16 vCPUs (Intel Xeon).", "r²SCAN single point with independent-particle optics (24 atoms, 140 k-points, 70-point k-mesh for the optics, 143 bands, k·p interpolation between the k-points, spin-polarised): 75 s on 16 vCPUs (Intel Xeon).", "r²SCAN single point with independent-particle optics (24 atoms, 140 k-points, 1 k-point for the optics, 57 empty bands, spin-polarised): 78 s on 16 vCPUs (Intel Xeon).", "Together these used 52 vCPU-minutes."]}}